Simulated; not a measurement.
{"formula": "TiCl2", "space_group": "P2/c", "property": "relaxed structure and ground state", "method": {"name": "revPBE", "program": "dft", "in_general": "The crystal is relaxed with density functional theory in a plane-wave PAW code, using revPBE, a GGA functional, with spin. DFT starts from a learned potential's guess (PET-MAD or PET-OMat) where that lies near the starting structure, and from the starting structure too where the guess goes far. A few collinear magnetic orders are tried wherever a moment survives, and the relaxation keeps the starting symmetry unless such an order lowers it. All this is at 0 K, for perfectly ordered crystals, without zero-point energy, spin–orbit coupling, a Hubbard U or long-range dispersion forces."}, "caution": "Some of these results are doubtful; see the notes after them.", "values": {"volume_Å3_per_atom": 29.88, "density_g_per_cm3": 2.2, "formation_energy_eV_per_atom": -1.386, "band_gap_eV": 0.12, "least_direct_gap_eV": 0.15, "magnetic_order": "antiferromagnetic", "net_spin_moment_μB_per_formula_unit": 0.0, "largest_atomic_spin_moment_μB": 1.32}, "structure": {"cell": {"a": 8.299, "b": 3.533, "c": 6.114, "beta": 90.25}, "sites": [["Ti", "2e", 0, 0.2166, 0.25], ["Cl", "4g", 0.1818, 0.2724, 0.5788]], "relaxed_in": "revPBE", "starting_structure": "a calculated one from the Materials Project", "before_relaxation": {"space_group": "P-3m1", "cell": {"a": 3.527, "c": 6.824}, "sites": [["Ti", "1a", 0, 0, 0], ["Cl", "2d", "1/3", "2/3", 0.2195]]}}, "notes_on_the_results": {"notes": ["Relaxed TiCl₂: space group P2/c, 6 atoms in the primitive cell, 29.88 Å³ per atom, 2.20 g/cm³", "The crystal began in space group P-3m1 with 3 atoms in the primitive cell, and lost some of that symmetry.", "Neighbours: Ti has 6 Cl (4 at 2.52 and 2 at 2.58 Å) [TiCl₆ octahedron, angles 85 to 95°]. Cl has 3 Ti (2 at 2.52 and 1 at 2.58 Å). The shortest Ti–Ti distance is 3.42 Å.", "The strongest bonds, judged by their lengths, form layers, and the shortest contact between those is Cl–Cl at 5.61 Å.", "DFT ends in this structure from the starting structure.", "Formation energy: −1.386 eV per atom, from hcp Ti (space group P6_3/mmc) and Cl₂ molecules.", "Magnetism: undecided, since the states that were compared may fill their orbitals differently. The results here are for the one that ends lowest, which is antiferromagnetic, with no net moment. Spins are parallel out to 3.42 Å, and opposed in all of the Ti–Ti pairs at 3.53 Å and in all at 3.65 Å. The spins form (010) layers 1.5 to 2.0 Å apart, two up and two down. The moments within atomic spheres, whose radii are about 0.4 of each atom's shortest bond and so grow with it, are Ti ±1.32 μB.", "This is the lowest state found from 17 collinear starts. On the structure relaxed from parallel spins, rougher runs with fewer k-points give the states these energies in meV per Ti, by the share of Ti–Ti pairs that are opposed: this order (2/3 at 3.59 Å, 1/3 at 6.22 Å and none at 8.24 Å), −32; 2/3 at 3.59 Å, 1/3 at 6.22 Å and half at 8.24 Å, −32; 2/3 at 3.59 Å, 1/3 at 6.22 Å and all at 8.24 Å, −32; 2/3 at 3.59 Å, 2/3 at 6.22 Å and all at 8.24 Å, −29; parallel, 0. With each relaxed and with the full k-points, this state lies 59 meV per Ti below parallel spins. The list leaves out further states, from −29 up.", "This order drops a symmetry axis through the Ti ions, whose partly filled d level can then take a filling of its orbitals that parallel spins may have missed. So its difference from parallel spins may not be a coupling of the spins and isn't counted as one, and the order is in doubt.", "Band gap (revPBE): 0.12 eV, indirect. The least direct gap is 0.15 eV. That is in the zone of the magnetic cell, which is twice as large as the crystal's primitive cell and folds its bands."], "on_the_method": {"caveats": ["This order drops a symmetry axis through the Ti ions, whose partly filled d level can then take a filling of its orbitals that parallel spins may have missed. So its difference from parallel spins may not be a coupling of the spins and isn't counted as one, and the order is in doubt.", "Its layers, chains or molecules are all but unbound in this functional, so its volume probably depends on where the relaxation stopped."]}}, "run_times": {"this_calculation": ["revPBE single point, 40 runs: from 3 s (3 atoms, 400 k-points, light settings) to 19 s (12 atoms, 64 k-points, spin-polarised, light settings) on 4 vCPUs, summing to 4.9 min.", "revPBE single point (12 atoms, 64 k-points, spin-polarised, light settings): 4 s on 16 vCPUs (AMD EPYC).", "revPBE relaxation, 10 runs: from 6 s (3 atoms, 243 k-points, spin-polarised, 2 steps) to 28 s (6 atoms, 96 k-points, spin-polarised, 16 steps) on 4 vCPUs, summing to 2.4 min.", "revPBE relaxation, 14 runs: from 5 s (6 atoms, 135 k-points, spin-polarised, 4 steps) to 38 s (12 atoms, 120 k-points, spin-polarised, 12 steps) on 16 vCPUs, summing to 3.5 min.", "revPBE single point with band energies, 2 runs (12 atoms, 144 k-points, spin-polarised): 9 s (bands at 50 k-points) and 16 s (bands at 135 k-points) on 16 vCPUs (AMD EPYC).", "Together these used 93 vCPU-minutes."]}}